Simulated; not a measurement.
{"formula": "Sr2CuH6", "space_group": "I4/mmm", "property": "plasma frequency and Fermi velocity", "method": {"name": "r²SCAN", "program": "The DFT code and BoltzTraP2 26.3.1", "known_error": "In our tests on 28 metals, its plasma frequencies missed the measured ones by 13% in the median and were mostly too high, most of all in the magnets Fe and FeSn, at 1.7 and 2.6 times the measured."}, "notes": ["BoltzTraP2 interpolated the bands from 210 irreducible k-points. The sums over the Fermi surface are at 300 K, without spin–orbit coupling. The plasma frequency is Drude's, unscreened. All electrons are taken to have one mean free path λ, which isn't calculated. Correlations that make electrons heavier are left out."], "values": {"plasma_frequency_eV": 3.6, "rms_fermi_velocity_1e5_m_per_s": 6.74, "resistivity_times_mean_free_path_1e-16_ohm_m2": 27.1, "lowest_plasma_frequency_eV": 1.86, "highest_plasma_frequency_eV": 4.21, "resistivity_times_mean_free_path_along_best_axis_1e-16_ohm_m2": 20.7, "resistivity_times_mean_free_path_along_worst_axis_1e-16_ohm_m2": 71.1}, "structure": {"cell": {"a": 3.821, "c": 13.776}, "sites": [["Sr", "4e", 0, 0, 0.3558], ["Cu", "2a", 0, 0, 0], ["H", "4c", 0, 0.5, 0], ["H", "4d", 0, 0.5, 0.25], ["H", "4e", 0, 0, 0.1137]], "relaxed_in": "r²SCAN", "starting_structure": "a calculated one from the Materials Project"}, "ground_state": {"method": "r²SCAN", "program": "dft", "energy_above_hull_meV_per_atom": 40, "magnetic_order": "none"}, "notes_on_the_results": {"notes": ["The plasma frequency is 4.21 eV in the ab plane and 1.86 along c, with a root mean square of 3.60. On their own k-mesh, these sums have 0.12 states per eV and atom at the Fermi level.", "The resistivity times λ is 20.7 × 10⁻¹⁶ Ω m² in the ab plane and 71.1 along c, with a harmonic mean of 27.1.", "The remaining notes are on the crystal's structure and ground state.", "The crystal's relaxation began in space group Cmce with 18 atoms in the primitive cell, and ended within 0.03 Å of the higher symmetry of space group I4/mmm."]}, "run_times": {"this_property": ["r²SCAN single point with band energies, 2 runs (9 atoms, 400 k-points): 7 s (bands at 87 k-points) and 9 s (bands at 210 k-points) on 4 vCPUs (AMD EPYC).", "r²SCAN single point with band energies (9 atoms, 400 k-points, bands at 320 k-points): 7 s on 16 vCPUs (Intel Xeon).", "BoltzTraP2, band interpolation and Boltzmann transport, 2 runs (9 atoms, 2 bands): 6 s (87 irreducible k-points) and 7 s (210 irreducible k-points) on 4 vCPUs (Intel Xeon).", "Together these used 3.8 vCPU-minutes."]}}